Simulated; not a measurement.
{"material": "amorphous Zr₉₁Al₉ oxynitride with 23% N", "family": "amorphous high-κ oxides", "design": {"base": "Zr", "second": "Al", "second_percent": 9, "third": null, "third_percent": 0, "fourth": null, "fourth_percent": 0, "nitrogen": 23}, "nominal_atomic_percent": {"Al": 3.27, "N": 14.65, "O": 49.03, "Zr": 33.05}, "method": "The learned potential PET-MAD-S 1.6 cooled 6 melts of about 100 atoms (starting temperature 3600 to 4200 K) at 79 to 250 K/ps, with its pressure corrected to DFT's, to 45% of their starting temperature, and then to 300 K in a few ps. r²SCAN+rVV10 then relaxed each glass's atoms and volume at 0 K. Springs kept the hot anions from pairing. So fast a quench leaves more disorder than a real glass has, and the composition may really crystallise or unmix. VASP then calculated the cells in r²SCAN+rVV10 at one k-point, without spin. A cell counts as relaxed if no force is over 0.15 eV/Å. A learned potential proposes how the ions follow a strain or a field, and directions in which it slides are pinned. That can leave one cell's modulus a fifth too high. The moduli are Voigt's averages, an upper bound. Neighbours are counted within 1.32 times the cation's usual distance to its three nearest anions, and their means are over the cations. The mean bond length averages each kind of bond's median. The formation energy is from the elements' crystals and molecules, whose runs had their own cutoff and k-meshes, with no correction. The electrons' responses are plain r²SCAN's. The spectrum is of independent electrons on a finer mesh, with the empty bands raised by HSE06's shift. Tauc's line is fitted where α is 30,000 to 200,000 per cm, and no gap is given where it ends well below the cells' lowest transitions. The index is at 633 nm, from ε∞ in a finite field, with that spectrum's dispersion.", "check_against_measurements": {"summary": "Against measurements on dense films and bulk glasses of oxides and oxynitrides, this method's mean error, and its root-mean-square error in a change, were: density 1% low and 5% (45 cases); Young's modulus 18% low and 21% (29 cases); index 1% high and 3% (34 cases); dielectric constant κ 3% low and 37% (76 cases); Tauc gap 13% low and 23% (31 cases, and 1 with no value). Over amorphous materials of all sorts, they were 1% high and 2% for 50 bond lengths, and 1% high and 13% for 53 coordination numbers. No formation energy or thermal conductivity was compared.", "properties": {"density": {"bar": "met", "least_change_taken_as_resolved": "12%"}, "Young's modulus": {"bar": "missed, with an error in a change of 21% (23% among films), against a bar of 11% and 64% for predicting no change", "least_change_taken_as_resolved": "26%"}, "refractive index": {"bar": "missed, with an error in a change of 4.1% among films, against a bar of 3.5% and 19% for predicting no change", "least_change_taken_as_resolved": "7%"}, "dielectric constant κ": {"bar": "missed, with an error in a change of 37% (45% among films), against a bar of 15% and 90% for predicting no change", "least_change_taken_as_resolved": "57%"}, "Tauc gap": {"bar": "missed, with an error in a change of 23%, against a bar of 9% and 39% for predicting no change", "least_change_taken_as_resolved": "26%"}, "mean bond length": {"bar": "missed, with an error in a change of 2.7% among films, against a bar of 2% and 22% for predicting no change", "least_change_taken_as_resolved": "4%"}, "mean coordination number": {"bar": "missed, with an error in a change of 13% (15% among films), against a bar of 10% and 69% for predicting no change", "least_change_taken_as_resolved": "17%"}}}, "known_limit": "In the comparison with measurements, five of nine films with much La or Zr had a calculated κ of 1.6 to 1.8 times the measured one, though two of LaLuO₃ had a third too little. So a rise in κ that comes from adding either may not be real.", "density_g_per_cm3": {"mean": 5.377, "standard_error": 0.056, "cells": 6}, "youngs_modulus_gpa": {"mean": 142.554, "standard_error": 4.988, "cells": 6}, "refractive_index": {"mean": 2.36, "standard_error": 0.01, "cells": 4}, "static_dielectric_constant": {"mean": 25.116, "standard_error": 0.992, "cells": 4}, "tauc_gap_ev": {"mean": 3.61, "standard_error": 0.079, "cells": 4}, "mean_coordination": {"mean": 6.064, "standard_error": 0.071, "cells": 6}, "mean_bond_length_angstrom": {"mean": 2.122, "standard_error": 0.003, "cells": 6}, "formation_energy_ev_per_atom": {"mean": -3.122, "standard_error": 0.006, "cells": 6}, "reuss_lower_bound_on_youngs_modulus_gpa": 123.232, "neighbours": {"Al": {"N": {"number": 0.95, "median_distance_angstrom": 1.867}, "O": {"number": 3.4, "median_distance_angstrom": 1.796}}, "N": {"Al": {"number": 0.216, "median_distance_angstrom": 1.867}, "Zr": {"number": 3.614, "median_distance_angstrom": 2.14}}, "O": {"Al": {"number": 0.23, "median_distance_angstrom": 1.796}, "Zr": {"number": 3.118, "median_distance_angstrom": 2.146}}, "Zr": {"N": {"number": 1.598, "median_distance_angstrom": 2.14}, "O": {"number": 4.638, "median_distance_angstrom": 2.146}}}, "spectrum": {"note": "Near and below the gap it includes the defect states that so fast a quench leaves.", "photon_energy_ev": [2.6, 3.1, 3.6, 4.1, 4.6, 5.1, 5.6, 6.1, 6.6], "epsilon_2": [0.0, 0.0, 0.089, 0.493, 1.609, 2.804, 4.109, 4.999, 5.652]}, "notes_on_the_results": {"remarks": ["1 of the 6 melts showed Bragg peaks at first, and ended amorphous only when cooled again, faster.", "HSE06's highest filled and lowest empty levels at Γ, which may be a defect's, lie 3.71, 3.42, 3.47, 4.03 eV apart in the cells. It puts the six levels on each side of the gap 0.89 eV further apart, on average, than r²SCAN does.", "Tauc's line is fitted to the cells' mean r²SCAN spectrum of independent electrons, raised by that much, where α is 30,000 to 200,000 cm⁻¹. α first reaches 10,000 cm⁻¹ at 3.85 eV and 100,000 cm⁻¹ at 4.50 eV.", "The cells' own indices are 2.369, 2.361, 2.376, 2.331, and those cells' mean density is 5.427 g/cm³."]}, "run_times": ["melt and quench on the learned potential PET-MAD-S 1.6 (with VASP's single points, to correct its pressure), 6 runs (99 to 102 atoms): 6,214 to 12,239 s each on 4 vCPUs (AMD EPYC).", "r²SCAN+rVV10 relaxation in VASP, 6 runs (99 to 102 atoms): 265 to 603 s each on 16 vCPUs (AMD EPYC, Intel Xeon).", "r²SCAN response to a field in VASP, 4 runs (99 to 102 atoms): 1,186 to 2,412 s each on 16 vCPUs (AMD EPYC, Intel Xeon).", "r²SCAN+rVV10 force constants in VASP, 4 runs (99 to 102 atoms): 496 to 761 s each on 16 vCPUs (AMD EPYC).", "r²SCAN+rVV10 elastic constants in VASP, 6 runs (99 to 102 atoms): 742 to 1,518 s each on 16 vCPUs (AMD EPYC, Intel Xeon).", "HSE06 levels in VASP, 4 runs (99 to 102 atoms): 193 to 289 s each on 16 vCPUs (AMD EPYC, Intel Xeon).", "r²SCAN optical spectrum in VASP, 4 runs (99 to 102 atoms): 682 to 1,298 s each on 16 vCPUs (AMD EPYC, Intel Xeon)."]}